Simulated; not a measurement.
{"formula": "Ce2Pt4Si2P", "space_group": "Cm", "property": "plasma frequency and Fermi velocity", "method": {"name": "r²SCAN", "program": "The DFT code and BoltzTraP2 26.3.1", "known_error": "In our tests on 28 metals, its plasma frequencies missed the measured ones by 13% in the median and were mostly too high, most of all in the magnets Fe and FeSn, at 1.7 and 2.6 times the measured."}, "notes": ["BoltzTraP2 interpolated the bands from 1453 irreducible k-points. The sums over the Fermi surface are at 300 K, without spin–orbit coupling. The plasma frequency is Drude's, unscreened. All electrons are taken to have one mean free path λ, which isn't calculated. Correlations that make electrons heavier are left out.", "These are the figures of the magnetic order that is given, and can change much with that order.", "Where Ce's 4f states lie at the Fermi level, their correlation can make the real velocity and plasma frequency far lower.", "The remaining notes are on the crystal's structure and ground state.", "r²SCAN leaves the 4f electron of trivalent Ce at the Fermi level, which can make an insulator a metal. A partly filled 4f shell has several states in r²SCAN, and a calculation can end in one that is up to 0.1 eV per atom above the lowest.", "r²SCAN can give a metal moments that are too large, or that the real one lacks, and can choose the wrong order."], "values": {"plasma_frequency_eV": 2.14, "rms_fermi_velocity_1e5_m_per_s": 2.65, "resistivity_times_mean_free_path_1e-16_ohm_m2": 31.4, "lowest_plasma_frequency_eV": 0.92, "highest_plasma_frequency_eV": 2.7, "resistivity_times_mean_free_path_along_best_axis_1e-16_ohm_m2": 19.0, "resistivity_times_mean_free_path_along_worst_axis_1e-16_ohm_m2": 146, "spin_polarisation_of_current_percent": 7}, "structure": {"cell": {"a": 19.688, "b": 4.19, "c": 8.415, "beta": 102.34}, "sites": [["Ce", "2a", 0, 0, 0], ["Ce", "2a", 0.0021, 0, 0.5013], ["Ce", "2a", 0.2615, 0, 0.631], ["Ce", "2a", 0.2645, 0, 0.1322], ["Pt", "2a", 0.1333, 0, 0.2958], ["Pt", "2a", 0.1329, 0, 0.8375], ["Pt", "2a", 0.4373, 0, 0.2215], ["Pt", "2a", 0.4368, 0, 0.7159], ["Pt", "2a", 0.6304, 0, 0.0653], ["Pt", "2a", 0.6305, 0, 0.5653], ["Pt", "2a", 0.8258, 0, 0.9128], ["Pt", "2a", 0.8266, 0, 0.4136], ["Si", "2a", 0.5613, 0, 0.2824], ["Si", "2a", 0.5609, 0, 0.7789], ["Si", "2a", 0.7025, 0, 0.3531], ["Si", "2a", 0.702, 0, 0.8493], ["P", "2a", 0.8822, 0, 0.1908], ["P", "2a", 0.8818, 0, 0.6914]], "relaxed_in": "r²SCAN", "starting_structure": "a calculated one, made by putting other elements into a structure from the Materials Project or the Crystallography Open Database and relaxing it with the learned potential PET-OMat"}, "ground_state": {"method": "r²SCAN", "program": "dft", "energy_above_hull_meV_per_atom": 2, "magnetic_order": "ferrimagnetic", "kind_of_order_is_decided_in_this_method": false}, "notes_on_the_results": {"notes": ["The plasma frequency is 2.70 eV along b, 2.37 along c and 0.92 normal to the bc plane, with a root mean square of 2.14.", "The resistivity times λ is 19.0 × 10⁻¹⁶ Ω m² along b, 27.8 along c and 146 normal to the bc plane, with a harmonic mean of 31.4.", "The mean plasma frequency is 1.57 eV for the spin of the positive moments and 1.46 eV for the spin of the negative moments, which add in squares. In these sums the two spins have 0.25 and 0.22 states per eV and atom, with root-mean-square velocities of 2.68 and 2.61 × 10⁵ m/s. With one relaxation time, the current's spin polarisation is 7%, in favour of the spin of the positive moments.", "The remaining notes are on the crystal's structure and ground state.", "The crystal's relaxation began in space group I-4m2 with 9 atoms in the primitive cell, and didn't keep that symmetry.", "Against the structure on which the magnetic orders were first compared, the lowest one's relaxation shifts atoms by up to 0.18 Å."]}, "run_times": {"this_property": ["r²SCAN single point with band energies, with its SCF unconverged, 22 runs (18 atoms, 288 k-points, spin-polarised): from 7.7 min (bands at 320 k-points) to 31 min (bands at 229 k-points) on 16 vCPUs, summing to 6.5 h.", "r²SCAN single point with band energies, 11 runs (18 atoms, 288 k-points, spin-polarised): from 9.4 min (bands at 205 k-points) to 29 min (bands at 320 k-points) on 32 vCPUs, summing to 2.8 h.", "BoltzTraP2, band interpolation and Boltzmann transport, 4 runs (18 atoms, 19 bands): from 3 s (69 irreducible k-points) to 10 s (1,453 irreducible k-points) on 4 vCPUs (AMD EPYC), summing to 22 s.", "Together these used 193 vCPU-hours."]}}